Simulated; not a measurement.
{"formula": "CaH4I2O10·4H2O", "space_group": "C2/c", "property": "band gap", "method": {"name": "HSE06, without phonons or spin–orbit coupling, but for the values that name the coupling", "program": "dft", "known_error": "In our tests on crystals other than halides to which it gave 4 to 6 eV, HSE06 missed 14 measured band gaps by 0.4 eV on average, nearly always too narrow, and 28 edges of absorption by as much, either way."}, "notes": ["The change that spin–orbit coupling makes to the gap is from HSE06 made self-consistent with it."], "values": {"band_gap_eV": 4.35, "gap_type": "direct", "valence_top_at": "Γ", "conduction_bottom_at": "Γ", "least_direct_gap_eV": 4.35, "band_gap_with_spin_orbit_eV": 4.35, "least_direct_gap_with_spin_orbit_eV": 4.35}, "structure": {"cell": {"a": 19.822, "b": 5.484, "c": 11.259, "beta": 120.02}, "sites": [["Ca", "4e", 0, 0.0749, 0.25], ["H", "8f", 0.0325, 0.4163, 0.6547], ["H", "8f", 0.0372, 0.2552, 0.0379], ["H", "8f", 0.0803, 0.2004, 0.6485], ["H", "8f", 0.1194, 0.2665, 0.1721], ["H", "8f", 0.1686, 0.1803, 0.9827], ["H", "8f", 0.2415, 0.0944, 0.8096], ["I", "8f", 0.1784, 0.2636, 0.5218], ["O", "8f", 0.0291, 0.2404, 0.6383], ["O", "8f", 0.064, 0.2687, 0.1386], ["O", "8f", 0.0833, 0.3807, 0.4087], ["O", "8f", 0.1423, 0.0398, 0.9215], ["O", "8f", 0.17, 0.1481, 0.6641], ["O", "8f", 0.2134, 0.3502, 0.3878], ["O", "8f", 0.2096, 0.4158, 0.0972]], "relaxed_in": "r²SCAN+rVV10", "starting_structure": "a measured one from the Crystallography Open Database"}, "ground_state": {"method": "r²SCAN+rVV10", "program": "dft", "energy_above_hull_meV_per_atom": 39, "band_gap_eV": 3.12, "band_gap_with_spin_orbit_eV": 3.12, "magnetic_order": "none"}, "run_times": {"this_property": ["HSE06 single point with band energies, 2 runs (58 atoms): 22 s (9 k-points, bands at 1 k-point) and 48 s (16 k-points, bands at 3 k-points) on 16 vCPUs (AMD EPYC).", "HSE06+SOC single point with band energies (58 atoms, 9 k-points, bands at 1 k-point): 86 s on 32 vCPUs (AMD EPYC).", "Together these used 65 vCPU-minutes."]}}